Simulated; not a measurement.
{"formula": "BaCo6Ga12", "space_group": "R-3m", "property": "electric field gradients and quadrupole couplings", "method": {"name": "r²SCAN", "program": "dft", "known_error": "In our tests on 74 crystals, none a known magnet or with a U, 83 quadrupole couplings lay typically 10% from the measured ones, but small ones can be far off, and in four salts with nearly degenerate d orbitals Fe's Mössbauer splittings were mostly 1.6 to 3 times too large."}, "notes": ["The gradients are for atoms at rest. Vzz is the tensor's principal value of largest size. A coupling is the size of eQVzz/h, for the isotope's tabulated quadrupole moment Q (Stone, IAEA, INDC(NDS)-0833, 2021). A site's number counts its element's sites in the structure's order.", "The gradients are those of the magnetic state, whose order, uneven filling of the orbitals or slight distortion can give a site a gradient or an asymmetry that the structure's symmetry forbids. Where it makes a site's atoms differ, the largest is given. An NQR line leaves out the hyperfine field of that order, which would split it.", "The remaining notes are on the crystal's structure and ground state.", "r²SCAN puts the magnetic metals Cr, Fe and Co too low in energy beside many of their compounds, so one that has been made can seem unstable, most of all where that element is among its competing phases.", "r²SCAN can give a metal moments that are too large, or that the real one lacks, and can choose the wrong order."], "caution": "Some of these results are doubtful; see the notes after them.", "structure": {"cell": {"a": 10.96, "c": 8.472}, "sites": [["Ba", "3a", 0, 0, 0], ["Co", "18h", 0.1383, 0.8617, 0.5924], ["Ga", "18g", 0.381, 0, 0.5], ["Ga", "18h", 0.0912, 0.9088, 0.3334]], "relaxed_in": "r²SCAN", "starting_structure": "a guess, made by putting other elements into a known structure and scaling its cell"}, "values": {"sites": {"Ba": {"Vzz_1e21_V_per_m2": 3.71, "asymmetry": 0.0, "isotope": "137Ba", "quadrupole_coupling_size_MHz": 21.2, "highest_NQR_line_MHz": 10.6}, "Co": {"Vzz_1e21_V_per_m2": -0.65, "asymmetry": 0.64, "isotope": "59Co", "quadrupole_coupling_size_MHz": 6.59, "highest_NQR_line_MHz": 1.35}, "Ga1": {"Vzz_1e21_V_per_m2": 4.79, "asymmetry": 0.17, "Vzz_axis": "at right angles to c", "isotope": "69Ga", "quadrupole_coupling_size_MHz": 19.8, "highest_NQR_line_MHz": 9.95}, "Ga2": {"Vzz_1e21_V_per_m2": 8.6, "asymmetry": 0.89, "Vzz_axis": "at 75° to its shortest bond (to Co)", "isotope": "69Ga", "quadrupole_coupling_size_MHz": 35.5, "highest_NQR_line_MHz": 20.0}}}, "ground_state": {"method": "r²SCAN", "program": "dft", "energy_above_hull_meV_per_atom": 92, "magnetic_order": "antiferromagnetic"}, "notes_on_the_results": {"notes": ["By Löwdin's projections, Ga1's p orbital along the axis of Vzz holds 0.70 electrons, and the two across it 0.76 each on average; Ga2's p orbital along the axis of Vzz holds 0.60 electrons, and the two across it 0.75 each on average. These counts move charge from anions to cations, so they compare only between sites with like neighbours, and to about 0.03 electron. In our tests an imbalance of under 0.2 electron followed the gradient poorly.", "At Ba and Co, a coarser mesh of k-points may change the gradient by up to a quarter, or by 0.04 × 10²¹ V/m² where it is small.", "Where the asymmetry is near 1, Vzz's sign and axis say little."]}, "run_times": {"this_property": ["r²SCAN single point with electric field gradients, 2 runs (38 atoms, spin-polarised): 2.5 min (108 k-points) and 2.6 min (175 k-points) on 16 vCPUs (Intel Xeon).", "r²SCAN single point (38 atoms, 175 k-points, spin-polarised): 5.1 min on 16 vCPUs (Intel Xeon).", "Together these used 2.7 vCPU-hours."]}}